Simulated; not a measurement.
{"formula": "TlCu(SeO4)(OH)", "space_group": "P2_1/m", "property": "magnetic ordering temperature, exchange couplings and magnons", "method": {"name": "r²SCAN+U (U = 3 eV on Cu) fit to collinear orders' energies, with a classical Monte Carlo", "program": "The DFT code and UppASD 6.0.2", "known_error": "Our tests had too few crystals with such spins to give its error."}, "notes": ["These values belong to the calculated collinear order, which may well not be the real one, and another order would have others.", "The couplings are from the energies of collinear orders, with the relaxed crystal held. 15 runs were made, in cells of up to 36 atoms. The k-meshes have 20 to 40 points.", "Without a U, this fit gave KCuF₃ five times its measured temperature, so with spins on Cu its temperatures may be far too high.", "The model leaves out anisotropy, which can hold a collinear order against a small gain.", "The Curie–Weiss temperature is much rougher than an ordering temperature, and can have the wrong sign where couplings compete.", "A coupling's neighbours are the number of such pairs that an atom of its first site has, on average.", "With the same couplings, quantum spins S would have mean-field and Curie–Weiss temperatures (S + 1)/S times as large as these classical ones.", "With a U the couplings and magnons may still be too strong. Classical spins order too low, which can hide that in the temperature.", "The values leave out spin–orbit coupling.", "The remaining notes are on the crystal's structure and ground state.", "In our tests on ten oxides and oxychlorides of divalent Cu, the gap in r²SCAN with a U missed measured ones by 0.4 eV on average, and was from 1.0 too narrow to 0.4 too wide.", "r²SCAN+U can choose the wrong magnetic order, or give one to a crystal that really has none.", "Where Cu is beyond divalent, the gap and the moments can be false: r²SCAN with a U gave both to LaCuO₃, whose films are paramagnetic metals (Wang et al., arXiv:2504.07369, 2025)."], "caution": "Some of these results are doubtful; see the notes after them.", "values": {"neel_temperature_K": null, "mean_field_temperature_K": null, "curie_weiss_temperature_K": -26, "model_keeps_the_order": false, "magnon_bandwidth_meV": null, "mean_spins_with_what_they_induce_μB": {"Cu": 1.0}, "chief_couplings": [{"pair": "Cu–Cu", "distance_Å": 2.98, "neighbours": 2, "spins": "opposed", "J_meV": -2.82}, {"pair": "Cu–Cu", "distance_Å": 5.46, "neighbours": 4, "spins": "opposed", "J_meV": 0.02}, {"pair": "Cu–Cu", "distance_Å": 5.95, "neighbours": 2, "spins": "parallel", "J_meV": -0.52}]}, "structure": {"cell": {"a": 4.572, "b": 5.954, "c": 9.089, "beta": 94.18}, "sites": [["Tl", "2e", 0.0938, 0.25, 0.3839], ["Cu", "2a", 0, 0, 0], ["H", "2e", 0.4011, 0.25, 0.1008], ["Se", "2e", 0.4825, 0.25, 0.7724], ["O", "2e", 0.1887, 0.25, 0.1006], ["O", "2e", 0.6577, 0.25, 0.6223], ["O", "2e", 0.7264, 0.25, 0.9233], ["O", "4f", 0.2869, 0.0209, 0.7878]], "relaxed_in": "r²SCAN+U (U = 3 eV on Cu)", "starting_structure": "a measured one from the Crystallography Open Database"}, "ground_state": {"method": "r²SCAN+U", "program": "dft", "energy_above_hull_meV_per_atom": 0, "magnetic_order": "antiferromagnetic"}, "notes_on_the_results": {"notes": ["They are fitted to E = −Σ J e·e over pairs of unit vectors, so a positive J favours parallel spins. There are 5 couplings, out to 9.1 Å, which take in those of longer bonds. Of the couplings, 2 are too small to tell from none, and taken as none. The fit misses the energies by 0.02 meV per spin, where those energies span 5.8 meV per spin. One of the orders lies 0.12 meV per spin below the calculated order.", "All of one atom's couplings add up to: Cu +4.50 meV. In such a sum each counts as positive where it favours this order. In the model, parallel spins lie 5.5 meV per spin above this order, with the structure held.", "Cooled in UppASD, the model ends in a spiral or canted state, 0.10 meV per spin below this order. That gain is 4.2% of the cooled state's energy. In that state the Cu–Cu pairs at 5.46 Å that are opposed in this order have a mean cosine of +1.00.", "In a classical Monte Carlo (UppASD) the cooled state orders at 1.5 K, against 18 K in mean field. Since that state isn't the collinear order that was calculated, neither of its temperatures is given as a value. In one direction its order has next to no stiffness, since its layers or chains are hardly coupled or since couplings cancel, and a lone layer or chain of such spins never quite orders. So the Monte Carlo's figure is only an estimate: the temperature at which the order spreads across the finite sample that was simulated, or across one of its layers. Whether and where the real crystal orders would depend on its anisotropy and on quantum fluctuations, which are left out."]}, "run_times": {"this_property": ["r²SCAN+U single point, 14 runs (spin-polarised): from 10 s (18 atoms, 40 k-points) to 27 s (36 atoms, 3×3×3 k-mesh) on 16 vCPUs (AMD EPYC), summing to 4.0 min.", "r²SCAN+U single point (18 atoms, 40 k-points, spin-polarised): 36 s on 4 vCPUs (AMD EPYC).", "UppASD, classical Heisenberg Monte Carlo temperature scan with the model's ground state (2 spins and 8 couplings per cell, supercells of some thousands of spins): 36 s on 16 vCPUs (Intel Xeon).", "Together these used 77 vCPU-minutes."]}}